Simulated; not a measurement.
{"formula": "ScAl7N8", "space_group": "Cm", "property": "point defect", "of": {"defect": "Mg on Sc's site"}, "method": {"name": "HSE06 supercell at one k-point, with the atoms relaxed from where r²SCAN left them after a search in PBEsol, and corrected for its size, with r²SCAN's changes of energy in a larger supercell of 128 atoms", "program": "VASP 6.6.1, with our DFT code for the band gap and the permittivities, and pydefect 0.10.1 for the correction", "known_error": "Only two deep acceptors' levels were checked, which were 0.06 and 0.13 eV deeper than measured; it binds localised holes less deeply than our study in r²SCAN, by up to 2 eV in the widest gaps; those tests had no larger supercell and no relaxation in the hybrid."}, "notes": ["Charges from +1 to −1 were calculated, in a supercell of 64 atoms whose images lie 9.8 Å apart. There, at one mean-value k-point, away from Γ, VASP relaxed eleven defect structures with PBEsol, and then, with r²SCAN, the best at each charge that the defect held. A relaxation stops, often at its first step in the second functional, once it is predicted to gain under 4 meV more in the first or 8 meV in the second, and that gain is counted. One that runs out of steps may have up to 50 meV left. The size correction (after Kumagai and Oba) uses a static permittivity of 8.4 to 10.0 by axis.", "Only the nearest neighbours are listed, so longer bonds may be left out.", "The remaining notes are on the crystal's structure and ground state.", "The gap in r²SCAN is typically 20 to 30% too narrow, by our tests."], "caution": "Some of these results are doubtful; see the notes after them.", "values": {"host_band_gap_eV": 5.38, "stable_charges": [0, -1], "further_charges_may_be_stable": true, "transition_levels": [{"charges": "0/-1", "above_valence_band_eV": 0.9, "below_conduction_band_eV": 4.48}], "capture_of_a_carrier": {"charge_before": 0, "captures": "electron", "zero_phonon_line_eV": 4.48, "relaxation_energy_eV": 0.74, "mean_phonon_energy_meV": 74, "huang_rhys_factor": 10.0, "classical_barrier_to_nonradiative_capture_eV": 4.72, "emission_peak_if_radiative_eV": 3.74, "emission_width_at_300_K_eV": 0.58}}, "structure": {"cell": {"a": 10.037, "b": 6.321, "c": 7.426, "beta": 132.42}, "sites": [["Sc", "2a", 0, 0, 0], ["Al", "2a", 0.0914, 0, 0.6677], ["Al", "2a", 0.5068, 0, 0.0055], ["Al", "2a", 0.5827, 0, 0.6645], ["Al", "4b", 0.2544, 0.253, 0.5017], ["Al", "4b", 0.3413, 0.2476, 0.1728], ["N", "2a", 0.2063, 0, 1.0004], ["N", "2a", 0.2828, 0, 0.6683], ["N", "2a", 0.7004, 0, 0.0034], ["N", "2a", 0.762, 0, 0.6476], ["N", "4b", 0.0329, 0.2643, 0.1804], ["N", "4b", 0.4455, 0.2523, 0.5033]], "relaxed_in": "r²SCAN", "starting_structure": "an ordered model of a disordered alloy, made by putting other elements into a structure from the Materials Project or the Crystallography Open Database and relaxing it with the learned potential PET-OMat"}, "ground_state": {"method": "r²SCAN", "program": "our DFT code", "energy_above_hull_meV_per_atom": 84, "magnetic_order": "none"}, "notes_on_the_results": {"notes": ["VASP then relaxed the perfect cell and four of the defect's structures in HSE06, on the same lattice. The perfect cell's atoms moved by up to 0.01 Å, which gained 0.00 eV, and the defect's structures were given the same moves beforehand. The valence-band top is the perfect cell's highest level, moved by r²SCAN's step from its k-point to the true top. The gap of 5.38 eV is HSE06's by our DFT code on r²SCAN's structure, plus the 0.03 eV by which relaxing widened it at the cell's k-point.", "With r²SCAN, VASP also relaxed the states that are stable or nearly so in a larger supercell, of 128 atoms whose images lie 11.9 Å apart, and corrected them likewise. That changed their energies by 0.00 eV at 0 and −0.03 eV at −1. HSE06 wasn't run in that cell, and its energies at those charges are given the same changes.", "As the Fermi level rises through the gap, the defect's charge goes from 0 to −1. (0/−1) lies 0.90 eV above the valence-band top and 4.48 eV below the conduction-band bottom. No positive state was found to be stable in the gap (but no starting structure put a second hole into the first one's distortion).", "Counting from the valence-band top, the study from r²SCAN's energies, in HSE06's gap of 5.35 eV on r²SCAN's structure, has (0/−1) at 1.22 eV. That study's energy at a charge of 0 isn't plain r²SCAN's, whose self-interaction tends to spread a carrier. The trapped hole's energy is taken from its orbital, as calculated in the same structure without that carrier.", "At a charge of −1, it has 4 N at 2.01 to 2.05 Å, where Sc had 4 N at 2.02 to 2.06 Å. At a charge of 0, with one unpaired electron and 61% of the atoms' spin on one N, it has 4 N at 1.98 to 2.19 Å, where Sc had 4 N at 2.02 to 2.06 Å.", "The defect's own relaxation in HSE06 gained 0.09 eV at 0 and 0.01 eV at −1. With self-interaction taken out, the study in r²SCAN traps a hole 1.22 eV from the valence-band top, at a charge of 0. Methods can differ by half an eV or more on such a carrier, even on one structure.", "At a charge of 0 the defect can capture an electron from the conduction-band bottom, which frees 4.48 eV. The atoms then move, by 1.0 amu^½ Å in mass-weighted distance, and give 0.74 eV to phonons, so the emission peaks at 3.74 eV. Of that relaxation, 0.21 eV is the correction for the cell's size, mostly for the ions' polarisation beyond it. The motion and its forces are only those within the cell. By the forces that set off that motion, the phonons' mean energy is 74 meV, and so the Huang–Rhys factor is 10.0. That makes the band 0.55 eV wide at half its height in the cold, and 0.58 eV at 300 K. The two states' parabolas cross 4.7 eV up, which is the classical barrier to capture without light. Any error in HSE06's gap passes into these energies. Stiff modes rule the phonons' mean energy, so the Huang–Rhys factor is a lower bound. In our one test, HSE06 put the emission of C in GaN 0.6 eV too low.", "These further numbers aren't settled. A state at a charge of +1 isn't counted, since a carrier is held only weakly or loosely, and a distortion that wasn't calculated might trap it. If it is counted, then by HSE06's own states, at +1, 0 and −1, the uncounted state at a charge of +1 misses being stable by 0.18 eV. The energy of so spread a hole depends on the cell. At its one k-point, the perfect crystal's highest filled level lies 0.02 eV below the valence-band top, and the hole gains up to 0.19 eV by exchange with itself.", "HSE06 often makes so wide a gap too narrow, by a few tenths of an eV or, in the widest, by over 2 eV, so levels may lie further from one edge or both than is given, and one just inside the true gap may be missed."]}, "run_times": {"this_property": ["Our DFT code, r²SCAN single point (16 atoms, 63 k-points): 8 s on 4 vCPUs (AMD EPYC).", "Our DFT code, HSE06 single point with band energies (16 atoms, 32 k-points, bands at 3 k-points): 47 s on 16 vCPUs (AMD EPYC).", "Our DFT code, r²SCAN single point with band energies (16 atoms, 108 k-points, bands at 4 k-points): 12 s on 4 vCPUs (AMD EPYC).", "Our DFT code, r²SCAN DFPT Γ-point phonons, permittivity and Born charges with their ground state (16 atoms, 63 k-points, 63-point k-mesh for the density and further k-points of its own for the field's response): 95 s on 16 vCPUs (Intel Xeon).", "pydefect, finite-size charge corrections, 21 runs: 2 to 3 s each on 4 vCPUs, summing to 44 s.", "Its runs, timed or not, include those on the perfect crystal, and the semilocal search for the defect's structures."]}}